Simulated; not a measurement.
{"material": "amorphous Ge₃₆Sb₂₈Te₃₆", "family": "selector and phase-change alloys", "design": {"base": "Ge", "second": "Te", "second_percent": 36, "third": "Sb", "third_percent": 28, "fourth": null, "fourth_percent": 0}, "nominal_atomic_percent": {"Ge": 36.0, "Sb": 28.0, "Te": 36.0}, "method": "One cell of this glass, which learned potentials quenched from the melt and DFT then relaxed. One cell's values scatter about the glass's. The melts were cooled under a load, which was chosen to bring six trial glasses near their measured densities. So fast a quench leaves more disorder than a real glass has, and the composition may really crystallise or unmix. VASP then calculated the cells in r²SCAN+rVV10 at one k-point, without spin. A cell counts as relaxed if no force is over 0.15 eV/Å. A learned potential proposes how the ions follow a strain or a field, and directions in which it slides are pinned. That can leave one cell's modulus a fifth too high. The moduli are Voigt's averages, an upper bound. Neighbours are counted within 0.4 Å of the sum of their covalent radii but not across four-membered rings, and their means are over the atoms. The mean bond length averages each kind of bond's median. The formation energy is from the elements' crystals and molecules, whose runs had their own cutoff and k-meshes, with no correction. The electrons' responses are plain r²SCAN's. The spectrum is of independent electrons on a finer mesh, with the empty bands raised by HSE06's shift. Tauc's line is fitted where α is 100,000 to 400,000 per cm. The index is at 1550 nm, from that spectrum alone. The index leaves out the defects' absorption, below the Tauc gap or under 0.25 eV in r²SCAN. A nearly gapless cell's index can be a fifth from the others'.", "check_against_measurements": {"summary": "Against measurements on chalcogenide films and glasses, this method's mean error, and its root-mean-square error in a change, were: density 3% low and 4% (32 cases, and 1 with no value); Young's modulus 14% low and 20% (32 cases); index 7% high and 11% (18 cases); dielectric constant κ 4% high and 24% (8 cases, and 2 with no value); Tauc gap 22% low and 29% (27 cases). Over amorphous materials of all sorts, they were 1% high and 2% for 50 bond lengths, and 1% high and 13% for 53 coordination numbers. Between like materials the Tauc gap did no better than predicting no change. There were too few cases to judge dielectric constant κ. No formation energy or thermal conductivity was compared.", "properties": {"density": {"bar": "met", "least_change_taken_as_resolved": "10%"}, "Young's modulus": {"bar": "missed, with an error in a change of 20%, against a bar of 13% and 44% for predicting no change", "least_change_taken_as_resolved": "22%"}, "refractive index": {"bar": "missed, with an error in a change of 11%, against a bar of 3.5% and 22% for predicting no change", "least_change_taken_as_resolved": "13%"}, "mean bond length": {"bar": "missed, with an error in a change of 2.7% among films, against a bar of 2% and 22% for predicting no change", "least_change_taken_as_resolved": "4%"}, "mean coordination number": {"bar": "missed, with an error in a change of 13% (15% among films), against a bar of 10% and 69% for predicting no change", "least_change_taken_as_resolved": "17%"}}, "failed": {"Tauc gap, between like materials": "an error in a change of 29%, against a bar of 9% and 24% for predicting no change"}}, "atoms_in_the_cell": {"Ge": 36, "Sb": 28, "Te": 36}, "density_g_per_cm3": 5.682, "youngs_modulus_gpa": 31.089, "mean_coordination": 3.06, "mean_bond_length_angstrom": 2.705, "formation_energy_ev_per_atom": 0.085, "bulk_modulus_gpa": 23.002, "shear_modulus_gpa": 12.194, "failures": [], "structure_from_the_learned_potential": {"cubic_cell_side_angstrom": 14.572, "positions_angstrom": {"Ge": [[2.35, 0.572, 0.094], [10.502, 7.835, 10.642], [13.012, 7.512, 2.807], [6.675, 8.832, 13.16], [8.37, 0.021, 10.057], [0.265, 1.915, 3.365], [4.865, 0.53, 14.319], [6.226, 13.208, 13.317], [1.158, 6.781, 10.436], [13.127, 4.213, 6.23], [5.989, 14.387, 9.401], [11.967, 0.961, 12.248], [11.26, 2.825, 10.758], [12.237, 6.773, 12.091], [8.156, 8.635, 11.115], [10.775, 4.719, 12.261], [13.498, 0.565, 1.739], [11.654, 1.268, 0.129], [7.905, 2.6, 13.093], [5.722, 1.521, 1.94], [1.436, 8.583, 12.216], [9.395, 2.111, 9.273], [9.308, 12.749, 8.534], [2.214, 3.395, 2.975], [0.45, 5.893, 6.491], [13.902, 5.331, 2.023], [7.213, 10.115, 3.867], [5.029, 12.872, 11.134], [14.058, 0.544, 5.264], [10.781, 7.501, 5.431], [12.807, 9.784, 14.206], [0.506, 12.972, 5.983], [4.494, 10.642, 10.145], [4.517, 10.748, 1.282], [6.492, 10.998, 14.435], [10.866, 5.209, 6.354]], "Sb": [[6.779, 12.802, 7.36], [0.536, 13.08, 1.19], [13.809, 3.431, 10.045], [4.181, 5.726, 7.554], [4.471, 1.848, 8.484], [2.745, 12.717, 7.48], [12.978, 1.771, 7.376], [4.42, 7.065, 4.895], [7.598, 4.152, 9.348], [3.685, 9.686, 5.925], [4.504, 8.413, 11.631], [6.317, 7.44, 9.571], [4.13, 0.833, 5.759], [1.876, 11.054, 9.741], [0.11, 9.062, 1.345], [14.535, 4.106, 12.804], [9.286, 3.441, 5.153], [5.844, 9.898, 7.927], [6.944, 0.5, 5.61], [10.182, 1.246, 6.842], [10.2, 11.813, 12.662], [4.88, 11.537, 3.982], [12.338, 11.229, 4.336], [9.27, 8.919, 7.132], [4.673, 3.088, 3.977], [7.114, 7.434, 0.878], [2.419, 13.236, 11.632], [8.642, 14.279, 12.789]], "Te": [[11.55, 3.893, 0.095], [2.709, 11.053, 13.941], [8.095, 11.227, 10.503], [11.945, 13.245, 10.982], [13.262, 8.41, 5.323], [2.323, 3.25, 0.382], [7.225, 7.569, 4.722], [12.628, 3.595, 3.7], [1.491, 5.836, 3.557], [5.354, 2.246, 12.408], [13.536, 6.098, 9.036], [8.449, 10.564, 1.543], [11.968, 12.022, 0.598], [2.137, 3.851, 6.911], [4.464, 8.156, 1.604], [8.205, 5.248, 12.434], [11.99, 14.309, 3.797], [9.519, 0.324, 1.23], [5.575, 5.026, 0.843], [14.571, 1.255, 12.312], [2.387, 4.639, 11.275], [2.602, 14.423, 2.716], [2.48, 7.829, 8.432], [9.779, 5.886, 8.708], [2.059, 0.416, 9.116], [0.659, 11.408, 3.851], [7.714, 3.15, 1.203], [12.839, 12.077, 7.009], [1.043, 6.969, 14.296], [10.39, 7.519, 2.848], [13.829, 10.099, 11.856], [10.829, 8.068, 14.005], [6.884, 13.972, 3.008], [11.484, 9.506, 8.901], [9.184, 11.18, 5.331], [6.912, 4.027, 6.584]]}}, "structure_relaxed_by_dft": {"cubic_cell_side_angstrom": 14.585, "positions_angstrom": {"Ge": [[2.423, 0.545, 0.26], [10.541, 7.882, 10.591], [13.014, 7.494, 2.821], [6.638, 8.847, 13.129], [8.291, 14.58, 10.024], [0.229, 1.878, 3.36], [4.912, 0.428, 14.416], [6.305, 13.211, 13.303], [1.253, 6.762, 10.435], [13.186, 4.187, 6.265], [5.874, 14.354, 9.501], [11.944, 0.901, 12.179], [11.209, 2.807, 10.752], [12.252, 6.704, 12.073], [8.191, 8.655, 11.121], [10.708, 4.683, 12.242], [13.546, 0.548, 1.652], [11.698, 1.262, 0.046], [7.696, 2.552, 13.084], [5.662, 1.532, 2.039], [1.428, 8.588, 12.264], [9.334, 2.095, 9.265], [9.276, 12.757, 8.528], [2.167, 3.369, 3.037], [0.466, 5.903, 6.426], [13.892, 5.29, 2.037], [7.296, 10.209, 3.846], [4.941, 12.844, 11.221], [14.031, 0.48, 5.227], [10.814, 7.497, 5.493], [12.846, 9.685, 14.279], [0.483, 12.936, 5.939], [4.448, 10.64, 10.117], [4.456, 10.993, 1.337], [6.464, 11.017, 14.463], [10.9, 5.174, 6.378]], "Sb": [[6.73, 12.814, 7.435], [0.608, 13.071, 1.127], [13.752, 3.507, 10.071], [4.277, 5.849, 7.493], [4.429, 1.878, 8.621], [2.651, 12.802, 7.563], [13.067, 1.719, 7.389], [4.443, 7.16, 4.787], [7.609, 4.207, 9.22], [3.641, 9.75, 5.827], [4.564, 8.314, 11.465], [6.444, 7.501, 9.428], [4.154, 0.851, 5.884], [1.801, 11.107, 9.78], [0.17, 9.013, 1.392], [14.504, 4.121, 12.811], [9.389, 3.38, 5.086], [5.775, 9.948, 7.819], [6.989, 0.59, 5.804], [10.245, 1.236, 6.868], [10.233, 11.764, 12.645], [5.005, 11.647, 4.118], [12.357, 11.148, 4.215], [9.305, 8.979, 7.182], [4.591, 3.082, 4.103], [7.017, 7.472, 0.886], [2.304, 13.116, 11.807], [8.742, 14.306, 12.766]], "Te": [[11.578, 3.895, 0.047], [2.733, 10.816, 13.713], [8.099, 11.253, 10.575], [12.052, 13.145, 10.995], [13.298, 8.442, 5.344], [2.493, 3.232, 0.44], [7.238, 7.682, 4.71], [12.61, 3.582, 3.72], [1.42, 5.832, 3.607], [5.114, 2.189, 12.473], [13.569, 6.225, 9.11], [8.487, 10.767, 1.551], [12.077, 11.976, 0.61], [2.259, 3.948, 6.905], [4.409, 8.356, 1.629], [8.14, 5.134, 12.437], [11.989, 14.269, 3.676], [9.499, 0.37, 1.123], [5.458, 5.128, 0.714], [14.574, 1.265, 12.283], [2.416, 4.594, 11.296], [2.53, 14.413, 2.842], [2.523, 7.87, 8.428], [10.083, 5.617, 8.901], [1.986, 0.513, 9.126], [0.718, 11.314, 3.851], [7.583, 3.247, 1.171], [12.759, 12.146, 6.907], [1.027, 6.933, 14.289], [10.392, 7.631, 2.894], [13.756, 9.947, 11.861], [10.907, 7.914, 14.139], [7.069, 14.128, 3.205], [11.537, 9.597, 8.866], [9.308, 11.194, 5.338], [7.07, 4.29, 6.43]]}}, "run_times": ["melt and quench on a learned NEP in LAMMPS, and an anneal on PET-MAD-S 1.6, 6 runs (100 atoms): 1,444 to 1,556 s each on 4 vCPUs (AMD EPYC).", "r²SCAN+rVV10 relaxation in VASP, 6 runs (100 atoms): 365 to 1,550 s each on 16 vCPUs (AMD EPYC, Intel Xeon).", "a step, with no result, 4 runs: 88 to 106 s each on 16 vCPUs (AMD EPYC).", "r²SCAN+rVV10 elastic constants in VASP, 6 runs (100 atoms): 739 to 1,390 s each on 16 vCPUs (AMD EPYC, Intel Xeon).", "HSE06 levels in VASP, 4 runs (100 atoms): 163 to 209 s each on 16 vCPUs (AMD EPYC).", "r²SCAN optical spectrum in VASP, 4 runs (100 atoms): 515 to 718 s each on 16 vCPUs (AMD EPYC, Intel Xeon)."]}